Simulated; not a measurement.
{"title": "Cu dissolved in Al", "series": ["Cu in elemental metals, on the host's site", "Guests in Al, on the host's site"], "method": "Plane-wave PAW DFT in our DFT code, in a neutral periodic cell of the ideal crystal, of fixed size, at 0 K, with no zero-point energy or spin–orbit coupling. The learned potential PET-MAD-S 1.6 proposed starting structures, and gives none of the values. r²SCAN relaxed them with quicker settings: a 2×2×2 k-mesh, a smearing of 0.2 eV, coarser grids, larger cores for a host's late metals, and plane waves that fade out around 390 eV. r²SCAN's energies are single points at those structures, on a 9×9×9 mesh (interpolated from a coarser one) with that cutoff at 450 eV and a search for lower electronic and magnetic states, and are extrapolated from a smearing of 0.1 eV to none. PBEsol, RPBE and optB86b-vdW gave single points on the coarse mesh, with spin only where r²SCAN has moments and with those structures stretched to each one's own lattice, and take r²SCAN's correction for the mesh.", "definitions": "A solution energy is that of putting one guest atom in the crystal, and is positive where that costs energy. The guest comes from face-centred cubic Cu. A removed host atom joins the host. A relaxation volume is by how much the defect would swell a free crystal, from the cell's pressure. The strain energy is roughly what that swelling would take off the solution energy, and hasn't been taken off. A route's highest saddle includes the making of any vacancy, and so is its activation energy in equilibrium, along its easiest direction. Routes and sites that aren't listed aren't compared, and may be lower.", "known_errors": "These solution energies haven't been checked against measurements. In metals, solutes' activation energies by vacancies were on average 6% off the measured ones, and their differences 74%. That misses our mark for the differences. In tests, a final mesh 1.6 times as dense moved 9 solution energies by 0.03 eV on average (0.9% of their size, and 0.06 eV at most). Cells of twice the size moved 15 solution energies by 0.05 eV on average (1.4% of their size, and 0.19 eV at most). VASP in our DFT code's place moved 9 solution energies by 0.01 eV on average (0.3% of their size, and 0.03 eV at most).", "host": {"name": "Al", "structure": "face-centred cubic", "space_group": "Fm-3m (225)", "r²SCAN lattice constants, Å": [3.995, 3.995, 3.995], "r²SCAN bulk modulus, GPa": 91, "supercell": "108 sites, at least 11.98 Å from their images"}, "sites": {"on the Al site": {"solution energy, eV": {"r²SCAN": -0.12, "PBEsol": -0.15, "RPBE": -0.22, "optB86b-vdW": -0.18}, "agreement": "r²SCAN, PBEsol, RPBE and optB86b-vdW put it from -0.22 to -0.12 eV, a spread of 83% of r²SCAN's value.", "in r²SCAN": {"guest's nearest atoms' distances, Å": {"Al": [2.78, 2.78, 2.78, 2.78, 2.78, 2.78, 2.79, 2.79, 2.79, 2.79, 2.79, 2.79]}, "guest's moment, μB": 0.0, "relaxation volume, Å³": -5.8, "those distances in the perfect crystal, Å": {"Al": [2.82, 2.82, 2.82, 2.82, 2.82, 2.82, 2.82, 2.82, 2.82, 2.82, 2.82, 2.82]}, "guest's distance from the site, Å": 0.01, "largest move of a host atom, Å": 0.04, "strain energy of the fixed cell, eV": 0.01, "atoms around the guest (x y z from it, Å)": "Al -1.97 -1.96 0.00; Al 0.00 -1.96 1.97; Al 0.00 -1.96 -1.97; Al -1.97 0.01 1.97; Al -1.97 0.01 -1.97; Al 1.97 -1.96 0.00; Al -1.97 1.97 0.00; Al 1.97 0.01 1.97; Al 1.97 0.01 -1.97; Al 0.00 1.97 1.97; Al 0.00 1.97 -1.97; Al 1.97 1.97 0.00"}}}, "compared": {"each route's highest saddle over the guest on its lowest site, eV": {"by vacancies": {"r²SCAN": 1.38, "PBEsol": 1.31, "RPBE": 1.09, "optB86b-vdW": 1.08}}}, "run_times": ["r²SCAN relaxation of the perfect supercell, in our DFT code (108 atoms): 19 s on 16 vCPUs (AMD EPYC).", "r²SCAN single points at the full cutoff, on the fine mesh with a search for lower electronic states, and on the coarse mesh, in our DFT code, 2 runs (108 atoms): 19 to 28 s each on one H100.", "single points in PBEsol, RPBE, optB86b-vdW, in our DFT code, 2 runs (108 atoms): 8 to 10 s each on one H100.", "relaxations of a reference crystal or molecule in each functional, in our DFT code, 4 runs (1 atoms): 5 to 11 s each on 8 vCPUs (AMD EPYC).", "a search for single sites' forms with the learned potential PET-MAD-S 1.6, which only proposes structures (108 atoms): 86 s on 4 vCPUs (AMD EPYC).", "r²SCAN relaxations of one site, in our DFT code (108 atoms): 36 s on 8 vCPUs (AMD EPYC 9755)."]}